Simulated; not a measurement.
{"formula": "Hf7TiO16", "space_group": "P1", "property": "point defect", "of": {"defect": "interstitial Ti"}, "method": {"name": "HSE06 supercell at one k-point, with the atoms held where r²SCAN left them after a search in PBEsol, and corrected for its size, with a higher spin's energy counted from its closed shell's by a second code", "program": "VASP 6.6.1, with our DFT code for the band gap and the permittivities, our DFT code for the energy of a higher spin against its closed shell, and pydefect 0.10.1 for the correction", "known_error": "This sort of defect wasn't checked systematically, but donors' levels deeper than 0.1 eV were 0.3 eV from measured ones on average, and anion vacancies' 0.5 eV. None of those checks against measurement had a state whose energy was counted from its closed shell's by a second code, as one is here."}, "notes": ["Charges from +4 to +2 were calculated, in a supercell of 96 atoms whose images lie 10.1 Å apart. There, at one mean-value k-point, away from Γ, VASP relaxed eight defect structures with PBEsol, and then, with r²SCAN, the best at each charge that the defect held. A relaxation stops, often at its first step in the second functional, once it is predicted to gain under 4 meV more in the first or 8 meV in the second, and that gain is counted. One that runs out of steps may have up to 50 meV left. The size correction (after Kumagai and Oba) uses a static permittivity of 22 to 30 by axis.", "VASP then ran HSE06 on three of the defect's structures and on the perfect cell, with the atoms held. Those are the states that were stable in r²SCAN or might become so, and the hybrid hasn't tested any other charge. The valence-band top is the perfect cell's highest level, moved by r²SCAN's step from its k-point to the true top, and the gap of 4.7 eV is HSE06's by our DFT code. These values leave out spin–orbit coupling, which hardly changes the ground state's gap.", "Where Ti has a partly filled d or f shell, its levels are less sure, since its structures and spins are r²SCAN's, and a hybrid too can misplace such a shell.", "In such a compound of Ti, HSE06's gap may be too wide as well as too narrow, and the levels' depths err with it.", "The remaining notes are on the crystal's structure and ground state.", "In a wide-gap oxide of Ti, V, Nb, Ta, Mo or W, the gap in r²SCAN is typically 0 to 15% below the measured edge of absorption, by our tests."], "structure": {"cell": {"a": 7.06, "b": 7.124, "c": 7.235, "alpha": 118.87, "beta": 119.17, "gamma": 90.49}, "sites": [["Hf", "1a", 0, 0, 0], ["Hf", "1a", 0.0075, 0.5163, 0.0634], ["Hf", "1a", 0.0269, 0.5351, 0.5632], ["Hf", "1a", 0.4781, 0.4805, 0.4979], ["Hf", "1a", 0.4913, 0.5043, 0.9958], ["Hf", "1a", 0.5164, 0.0303, 0.5565], ["Hf", "1a", 0.9709, 0.9864, 0.4948], ["Ti", "1a", 0.5167, 0.0335, 0.071], ["O", "1a", 0.0901, 0.3517, 0.2545], ["O", "1a", 0.1578, 0.5201, 0.8902], ["O", "1a", 0.1704, 0.915, 0.8098], ["O", "1a", 0.2937, 0.1664, 0.6597], ["O", "1a", 0.3516, 0.706, 0.3921], ["O", "1a", 0.3646, 0.1249, 0.3001], ["O", "1a", 0.3793, 0.6273, 0.7487], ["O", "1a", 0.4819, 0.3355, 0.1593], ["O", "1a", 0.5891, 0.8594, 0.2433], ["O", "1a", 0.6491, 0.0246, 0.9026], ["O", "1a", 0.6568, 0.4096, 0.7998], ["O", "1a", 0.8001, 0.6686, 0.6678], ["O", "1a", 0.8363, 0.2129, 0.3938], ["O", "1a", 0.8638, 0.6293, 0.3029], ["O", "1a", 0.8755, 0.1294, 0.7555], ["O", "1a", 0.9851, 0.8443, 0.1669]], "relaxed_in": "r²SCAN", "starting_structure": "an ordered model of a disordered alloy, made by putting other elements into a structure from the Materials Project or the Crystallography Open Database and relaxing it with the learned potential PET-OMat"}, "values": {"host_band_gap_eV": 4.75, "stable_charges": null, "transition_levels": [{"charges": "+4/+3", "above_valence_band_eV": 2.79, "below_conduction_band_eV": 1.96}, {"charges": "+3/+2", "above_valence_band_eV": 3.11, "below_conduction_band_eV": 1.63}, {"charges": "+2/+1", "above_valence_band_eV": null, "below_conduction_band_eV": null}, {"charges": "+1/0", "above_valence_band_eV": null, "below_conduction_band_eV": null}]}, "ground_state": {"method": "r²SCAN", "program": "our DFT code", "energy_above_hull_meV_per_atom": 38, "magnetic_order": "none"}, "notes_on_the_results": {"notes": ["As the Fermi level rises through the gap, the defect's charge seems to go from +4 to +3, then +2, then +1, then 0. (+4/+3) lies 2.79 eV above the valence-band top and 1.96 eV below the conduction-band bottom. (+3/+2) lies 3.11 eV above the valence-band top and 1.63 eV below the conduction-band bottom. (+2/+1) isn't settled: at a charge of +1, a further electron may well be held like the one before it, but this method can't show by how much. (+1/0) isn't settled: at a charge of +1, a further electron may well be held like the one before it, but this method can't show by how much. It isn't known whether the defect can turn negative.", "At a charge of +4, it has 6 O at 1.88 to 2.04 Å. At a charge of +3, with one unpaired electron and 91% of the atoms' spin on two Ti, it has 6 O at 1.90 to 2.12 Å. At a charge of +2, with two unpaired electrons and 77% of the atoms' spin on two Ti, it has 6 O at 1.92 to 2.15 Å.", "Where a closed shell's last filled and first empty orbitals lay close in energy and were at least partly localised, our DFT code relaxed it in r²SCAN both without spin and as a triplet. For the charge of +2, where they lay 0.49 eV apart, the triplet was then relaxed in VASP too, and there it lies 0.30 eV lower than the closed shell, and so takes its place. Our DFT code then ran HSE06 on both spins, each held at its own structure in r²SCAN. The higher spin's energy is VASP's for the closed shell plus our DFT code's difference, and its atoms' spins are our DFT code's, by Hirshfeld's partition. In HSE06 the triplet at +2 is 0.41 eV lower than the closed shell, and takes its place. No state with opposed spins and no net moment was sought.", "Each charge's spin was chosen in PBEsol, unless a triplet was run as above, and at a k-point that splits degenerate levels, so a higher one may be the true one. Only its likeliest places were calculated, so a lower one may have been missed. Only the nearest neighbours are listed, so longer bonds may be left out."]}, "run_times": {"this_property": ["Our DFT code, r²SCAN single point (24 atoms, 48 k-points): 14 s on 16 vCPUs (AMD EPYC).", "Our DFT code, HSE06 single point with band energies (24 atoms, 3×3×3 k-mesh, bands at 2 k-points): 3.2 min on 16 vCPUs (AMD EPYC).", "Our DFT code, r²SCAN single point with band energies (24 atoms, 4×4×4 k-mesh, bands at 4 k-points): 16 s on 16 vCPUs (AMD EPYC).", "Our DFT code, r²SCAN DFPT Γ-point phonons, permittivity and Born charges with their ground state (24 atoms, 48 k-points, further k-points of its own for the field's response): 3.3 min on 16 vCPUs (AMD EPYC).", "pydefect, finite-size charge corrections, 17 runs: 2 to 4 s each on 4 vCPUs, summing to 49 s.", "Our DFT code, r²SCAN relaxation of a supercell's atoms, to compare its spins, 2 runs (97 atoms, 1 k-point, 5 steps): 6.8 min and 15 min (spin-polarised) on 4 vCPUs (Intel Xeon).", "Our DFT code, HSE06 single point of a supercell, to compare its spins, 2 runs (97 atoms, 1 k-point): 12 min (spin-polarised) and 19 min on 4 vCPUs (Intel Xeon).", "Its runs, timed or not, include those on the perfect crystal, and the semilocal search for the defect's structures."]}}